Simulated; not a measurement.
{"formula": "Ta5VRu6", "space_group": "Immm", "property": "Mössbauer parameters", "of": {"nucleus": "99Ru"}, "method": {"name": "r²SCAN", "program": "dft", "known_error": "In our tests its isomer shifts missed 11 measured ones by 0.06 mm/s on average, of a range of 1.9."}, "notes": ["The parameters are for atoms at rest. Velocities are for the γ ray of 89.4 keV. The coupling is eQVzz, for the excited level's tabulated quadrupole moment Q of +231 mb (Stone, IAEA, INDC(NDS)-0833, 2021). A site's number counts its element's sites in the structure's order.", "The hyperfine field rests on the calculated magnetic order, leaves out its orbital and dipolar parts, which can be as large, and isn't given as a value. In our tests on two oxides, with parallel spins, it was 0.9 and 2.9 times the measured one.", "The isomer shift is against Ru metal, from the density at the nucleus by a straight line that is fitted to the measured shifts of 11 sites. Four of those are complex ions, which we calculated in salts of our own choice. We haven't compared this nucleus's calculated couplings with measured ones.", "Spin–orbit coupling is left out, which can move the gradients at and beside Ta. In our tests it moved some heavy elements' by next to nothing, and Bi's in Bi₂Se₃ by over half.", "The gradients are those of the magnetic state, whose order, uneven filling of the orbitals or slight distortion can give a site a gradient or an asymmetry that the structure's symmetry forbids.", "The remaining notes are on the crystal's structure and ground state.", "r²SCAN can give a metal moments that are too large, or that the real one lacks, and can choose the wrong order."], "structure": {"cell": {"a": 4.302, "b": 6.821, "c": 12.652}, "sites": [["Ta", "2a", 0, 0, 0], ["Ta", "4i", 0, 0, 0.3575], ["Ta", "4j", 0.5, 0, 0.1807], ["V", "2d", 0.5, 0, 0.5], ["Ru", "4h", 0, 0.2805, 0.5], ["Ru", "8l", 0, 0.2329, 0.1668]], "relaxed_in": "r²SCAN", "starting_structure": "a calculated one from the Alexandria database"}, "values": {"sites": {"Ru1": {"isomer_shift_mm_per_s": 0.03, "quadrupole_coupling_mm_per_s": -0.43, "Vzz_1e21_V_per_m2": -5.56, "asymmetry": 0.22, "Vzz_axis": "along b", "contact_hyperfine_field_T": null}, "Ru2": {"isomer_shift_mm_per_s": 0.0, "quadrupole_coupling_mm_per_s": 0.41, "Vzz_1e21_V_per_m2": 5.34, "asymmetry": 0.32, "Vzz_axis": "at 27° to its shortest bond (to Ta)", "contact_hyperfine_field_T": null}}, "mean_isomer_shift_mm_per_s": 0.01}, "ground_state": {"method": "r²SCAN", "program": "dft", "energy_above_hull_meV_per_atom": 28, "magnetic_order": "antiferromagnetic"}, "notes_on_the_results": {"notes": ["At Ru1 the calculation gives a contact hyperfine field of zero.", "At Ru2 the calculation gives a contact hyperfine field of size 2.1 T.", "By Löwdin's projections, Ru1's d orbitals hold 7.34 electrons, and dxy + dx²−y² − (dxz + dyz)/2 − dz² is −0.06, with z along the axis of Vzz; Ru2's d orbitals hold 7.35 electrons, and dxy + dx²−y² − (dxz + dyz)/2 − dz² is +0.01, with z along the axis of Vzz. These counts move charge from anions to cations, so they compare only between sites with like neighbours, and to about 0.03 electron. A positive imbalance makes Vzz more positive, but uneven p orbitals, which aren't counted, often outweigh it."]}, "run_times": {"this_property": ["r²SCAN single point with electric field gradients, 2 runs (24 atoms, spin-polarised): 1.7 min (240 k-points) and 4.2 min (540 k-points) on 16 vCPUs (AMD EPYC).", "r²SCAN single point (24 atoms, 240 k-points, spin-polarised): 2.4 min on 16 vCPUs (AMD EPYC).", "Together these used 2.2 vCPU-hours."]}}